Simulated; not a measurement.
{"formula": "Hg5TeSe4", "space_group": "P3m1", "property": "surface energy and work function", "of": {"face": "(1 1 -2 0)", "termination": "Hg5TeSe4, with Hg5TeSe4 at 2.20 Å beneath it as cut"}, "method": {"name": "r²SCAN+rVV10 on a slab", "program": "dft", "known_error": "In our r²SCAN tests, work functions were 0.2 eV too low on average and up to 0.7 (37 faces of 16 crystals), and five elements' mean surface energies within 21% of measurement; compounds' are untested."}, "notes": ["The surface stress is rough: in our test on one face of a metal, it went from 0.8 to 1.9 N/m with the mesh and the thickness.", "The cut breaks 5.8 Hg–Se (2.67 to 2.68 Å) and 1.5 Hg–Te (2.78 Å) bonds per nm², for the two new faces together.", "The slab is bare and stoichiometric. A learned potential (PET-OMat) chose its cut and starting positions, from which r²SCAN+rVV10 relaxed it. A reconstruction may have been missed, and no other thickness was tried.", "The values leave out spin–orbit coupling."], "caution": "Some of these results are doubtful; see the notes after them.", "structure": {"cell": {"a": 4.396, "c": 36.018}, "sites": [["Hg", "1a", 0, 0, 0], ["Hg", "1a", 0, 0, 0.1952], ["Hg", "1a", 0, 0, 0.3903], ["Hg", "1a", 0, 0, 0.586], ["Hg", "1a", 0, 0, 0.7934], ["Hg", "1b", "1/3", "2/3", 0.0976], ["Hg", "1b", "1/3", "2/3", 0.2927], ["Hg", "1b", "1/3", "2/3", 0.4878], ["Hg", "1b", "1/3", "2/3", 0.6958], ["Hg", "1b", "1/3", "2/3", 0.903], ["Te", "1a", 0, 0, 0.6645], ["Te", "1a", 0, 0, 0.8717], ["Se", "1a", 0, 0, 0.0741], ["Se", "1a", 0, 0, 0.2693], ["Se", "1a", 0, 0, 0.4646], ["Se", "1b", "1/3", "2/3", 0.1717], ["Se", "1b", "1/3", "2/3", 0.367], ["Se", "1b", "1/3", "2/3", 0.5622], ["Se", "1b", "1/3", "2/3", 0.7693], ["Se", "1b", "1/3", "2/3", 0.9764]], "relaxed_in": "r²SCAN+rVV10", "starting_structure": "a calculated one from the Alexandria database", "slab": {"atoms": 100, "thickness_A": 11.0, "surface_cell": {"a": 7.61, "b": 36.02, "gamma": 90.0}}}, "values": {"surface_energy_J_per_m2": 0.24, "work_function_eV": null, "tensile_surface_stress_averaged_over_directions_N_per_m": 0.3, "outer_atoms_move_out_from_slab_middle_A": {"Hg": {"least": -0.64, "greatest": -0.36}, "Te": 0.48, "Se": 0.09}}, "ground_state": {"method": "r²SCAN+rVV10", "program": "dft", "energy_above_hull_meV_per_atom": 34, "magnetic_order": "none"}, "notes_on_the_results": {"notes": ["The crystal has next to no gap, but the slab has one of 0.68 eV, and its Fermi level is taken at the middle of that. So its levels are unreliable, and aren't given as values.", "The atoms of so soft a crystal can stay where the learned potential left them, with forces under the limit, so the outer atoms' moves are unsure.", "The remaining notes are on the crystal's structure and ground state.", "The ground state's bands, in r²SCAN+rVV10, touch or overlap only slightly, and that functional can close a real gap."]}, "run_times": {"this_property": ["The learned potential PET-OMat, first guess at the structure, which DFT may not use (20 atoms): 7 s on 4 vCPUs (AMD EPYC).", "The learned potential PET-OMat, screening and relaxations of candidate slabs, 3 runs (at most 112 atoms): from 56 s (1 face) to 4.8 min (14 faces) on 16 vCPUs (AMD EPYC), summing to 6.8 min.", "r²SCAN+rVV10 relaxation in a fixed cell, 2 runs (cell with vacuum): 3.3 min (60 atoms, 9 k-points, 6 steps) and 6.5 min (100 atoms, 5 k-points, 7 steps) on 16 vCPUs (AMD EPYC).", "r²SCAN+rVV10 single point, 3 runs: from 10 s (20 atoms, 468 k-points) to 15 s (100 atoms, 16 k-points, cell with vacuum) on one H100 GPU, summing to 35 s.", "r²SCAN+rVV10 single point (60 atoms, 26 k-points, cell with vacuum): 5.3 min on 16 vCPUs (AMD EPYC).", "r²SCAN+rVV10 single point with band energies (100 atoms, 16 k-points, bands at 11 k-points, cell with vacuum): 32 min on 16 vCPUs (AMD EPYC).", "r²SCAN+rVV10 single point with band energies (60 atoms, 26 k-points, bands at 15 k-points, cell with vacuum): 5.2 min on 16 vCPUs (AMD EPYC).", "r²SCAN+rVV10 relaxation in a fixed cell, 2 runs (60 atoms, 9 k-points, cell with vacuum, 6 steps): 4.0 to 4.5 min each on 16 vCPUs (AMD EPYC).", "r²SCAN+rVV10 single point, 3 runs: from 3.3 min (20 atoms, 468 k-points) to 4.4 min (60 atoms, 26 k-points, cell with vacuum) on 16 vCPUs (AMD EPYC), summing to 12 min.", "Together these used 21 vCPU-hours and 35 s of an H100.", "These runs were for 4 cuts of its faces together."]}}